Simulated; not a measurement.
{"formula": "Mg3VAu12", "space_group": "P4/mmm", "property": "electric field gradients and quadrupole couplings", "method": {"name": "r²SCAN", "program": "dft", "known_error": "In our tests on 74 crystals, none a known magnet or with a U, 83 quadrupole couplings lay typically 10% from the measured ones, but small ones can be far off, and in four salts with nearly degenerate d orbitals Fe's Mössbauer splittings were mostly 1.6 to 3 times too large."}, "notes": ["Spin–orbit coupling is left out, which can move the gradients at and beside Au. In our tests it moved some heavy elements' by next to nothing, and Bi's in Bi₂Se₃ by over half.", "The gradients are those of the magnetic state, whose order, uneven filling of the orbitals or slight distortion can give a site a gradient or an asymmetry that the structure's symmetry forbids. An NQR line leaves out the hyperfine field of that order, which would split it.", "The remaining notes are on the crystal's structure and ground state.", "r²SCAN can give a metal moments that are too large, or that the real one lacks, and can choose the wrong order."], "caution": "Some of these results are doubtful; see the notes after them.", "structure": {"cell": {"a": 4.111, "c": 16.355}, "sites": [["Mg", "1a", 0, 0, 0], ["Mg", "2g", 0, 0, 0.2509], ["V", "1b", 0, 0, 0.5], ["Au", "1c", 0.5, 0.5, 0], ["Au", "1d", 0.5, 0.5, 0.5], ["Au", "2h", 0.5, 0.5, 0.2513], ["Au", "4i", 0, 0.5, 0.1253], ["Au", "4i", 0, 0.5, 0.3765]], "relaxed_in": "r²SCAN", "starting_structure": "a calculated one from the Alexandria database"}, "values": {"sites": null}, "ground_state": {"method": "r²SCAN", "program": "dft", "energy_above_hull_meV_per_atom": 53, "magnetic_order": "antiferromagnetic"}, "notes_on_the_results": {"notes": ["The gradients are for atoms at rest. Vzz is the tensor's principal value of largest size, in 10²¹ V/m², and η its asymmetry. C_Q is the size of eQVzz/h, for ¹⁹⁷Au, which has spin 3/2 and Q = +547 mb (Stone, IAEA, INDC(NDS)-0833, 2021). A site's number counts its element's sites in the structure's order. None is given as a value, since a gradient at Au didn't settle.", "At Au1, Vzz = −9.94 along c and η = 0, so ¹⁹⁷Au has C_Q = 131 MHz and its NQR line at 65.7 MHz.", "The gradient at Au2 didn't settle, since its Vzz of about +0.37 changes by 0.36 on a coarser mesh of k-points.", "At Au3, Vzz = −8.33 along c and η = 0, so ¹⁹⁷Au has C_Q = 110 MHz and its NQR line at 55.1 MHz.", "At Au4, Vzz = −9.17 at right angles to c and η = 0.03, so ¹⁹⁷Au has C_Q = 121 MHz and its NQR line at 60.6 MHz. A coarser mesh of k-points changes it by 8%.", "At Au5, Vzz = −6.15 at right angles to c and η = 0.35, so ¹⁹⁷Au has C_Q = 81.3 MHz and its NQR line at 41.4 MHz. A coarser mesh of k-points changes it by 5%.", "By Löwdin's projections, Au1's d orbitals hold 9.79 electrons, and dxy + dx²−y² − (dxz + dyz)/2 − dz² is +0.02, with z along the axis of Vzz; Au3's d orbitals hold 9.79 electrons, and dxy + dx²−y² − (dxz + dyz)/2 − dz² is +0.02, with z along the axis of Vzz; Au4's d orbitals hold 9.79 electrons, and dxy + dx²−y² − (dxz + dyz)/2 − dz² is +0.02, with z along the axis of Vzz. These counts move charge from anions to cations, so they compare only between sites with like neighbours, and to about 0.03 electron. A positive imbalance makes Vzz more positive, but uneven p orbitals, which aren't counted, often outweigh it.", "Vzz at other sites: Mg1 −0.05, Mg2 −0.01, V +1.32. Vzz at V is unsure, since it changes much with the k-points.", "At another element's site that isn't called unsure, a coarser mesh of k-points may change the gradient by up to a quarter, or by 0.04 × 10²¹ V/m² where it is small."]}, "run_times": {"this_property": ["r²SCAN single point with electric field gradients, 2 runs (32 atoms, spin-polarised, 800 eV cutoff): 2.6 min (100 k-points) and 4.4 min (196 k-points) on 16 vCPUs (Intel Xeon).", "r²SCAN single point (32 atoms, 288 k-points, spin-polarised): 2.1 min on 16 vCPUs (AMD EPYC).", "Together these used 2.4 vCPU-hours."]}}